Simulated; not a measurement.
{"formula": "AgCuGe2Te4", "space_group": "Fmm2", "property": "relaxed structure and formation energy", "method": {"name": "r²SCAN+rVV10", "program": "dft"}, "notes": ["A learned potential took the relaxation's first steps, and DFT finished it. No distortion of lower symmetry was looked for, except any that an order of spins or orbitals brings, so the crystal may be unstable against one.", "The values with spin–orbit coupling rest on a further run, with no atom moved. All the others leave it out.", "The hull is built from a list of measured and predicted phases of these elements, in the same method. Most of those were relaxed by a learned potential and then loosely by DFT, which in a few left the potential's cell as it was.", "In our tests the cohesive energies of 22 transition metals missed by 0.4 eV per atom on average, and a compound carries its elements' errors in proportion.", "The states at the Fermi level are averaged over about 0.1 eV.", "A label such as Te1 counts that element's sites, in the structure's order.", "The formation energy is relative to fcc Ag, fcc Cu, diamond Ge and trigonal Te.", "Our list of phases has no other structure of this formula, so none was compared.", "r²SCAN+rVV10 puts Cu's and Ag's filled d levels too high, so such a compound's gap is typically 0.6 to 1.1 eV too narrow, and can close."], "structure": {"cell": {"a": 8.395, "b": 9.968, "c": 10.892}, "sites": [["Ag", "4a", 0, 0, 0], ["Cu", "4a", 0, 0, 0.4897], ["Ge", "8b", 0.25, 0.25, 0.2517], ["Te", "8c", 0, 0.2349, 0.5928], ["Te", "8d", 0.2388, 0, 0.3453]], "relaxed_in": "r²SCAN+rVV10", "before_relaxation": {"source": "a calculated one from the Alexandria database", "space_group": "Fmm2", "cell": {"a": 8.643, "b": 9.855, "c": 11.476}, "sites": [["Ag", "4a", 0, 0, 0], ["Cu", "4a", 0, 0, 0.4969], ["Ge", "8b", 0.25, 0.25, 0.2562], ["Te", "8c", 0, 0.2357, 0.6055], ["Te", "8d", 0.2369, 0, 0.359]]}}, "values": {"formation_energy_eV_per_atom": -0.002, "energy_above_hull_meV_per_atom": 81, "cohesive_energy_eV_per_atom": 3.18, "band_gap_eV": 0.0, "states_at_fermi_level_per_eV_per_atom": 0.23, "unenhanced_sommerfeld_coefficient_mJ_per_K2_per_mol_of_atoms": 0.54, "density_g_per_cm3": 6.03, "volume_Å3_per_atom": 28.49, "magnetic_order": "none", "formation_energy_with_spin_orbit_eV_per_atom": 0.004, "band_gap_with_spin_orbit_eV": 0.0, "states_at_fermi_level_with_spin_orbit_per_eV_per_atom": 0.2, "dimensions_of_bonding": 3, "is_polar": true, "nearest_neighbours_Å": {"Cu–Te": 2.55, "Ge–Te": 2.69, "Ag–Te": 2.77}, "neighbours": {"Ag": "4 Te (2 at 2.77 and 2 at 2.83 Å) [AgTe₄, with angles of 103, 105 and 138°]", "Cu": "4 Te (2 at 2.55 and 2 at 2.60 Å) [CuTe₄ tetrahedron, angles 104 to 129°]", "Ge": "4 Te (2 at 2.69 and 2 at 2.72 Å) [GeTe₄, with angles of 101, 102, 105 and 136°]", "Te1": "1 Cu at 2.60 Å, 2 Ge at 2.72 Å and 1 Ag at 2.83 Å", "Te2": "1 Cu at 2.55 Å, 2 Ge at 2.69 Å and 1 Ag at 2.77 Å"}, "lowest_mixture_of_other_formulas": [{"formula": "GeTe", "space_group": "R-3m", "share_of_atoms": 0.385, "formation_energy_eV_per_atom": -0.069, "structure_is_from": "Alexandria"}, {"formula": "Cu3GeTe4", "space_group": "I-42m", "share_of_atoms": 0.333, "formation_energy_eV_per_atom": -0.117, "structure_is_by_analogy": true}, {"formula": "Ag8GeTe6", "space_group": "Pna2_1", "share_of_atoms": 0.234, "formation_energy_eV_per_atom": -0.076, "structure_is_by_analogy": true}, {"formula": "Te", "share_of_atoms": 0.047}], "energy_above_that_mixture_meV_per_atom": 81}, "notes_on_the_results": {"notes": ["Through its 4 Te, Ag shares corners with 4 Cu and 8 Ge. Through its 4 Te, Cu shares corners with 4 Ag and 8 Ge. Through its 4 Te, Ge shares corners with 4 Ag, 4 Cu and 4 Ge (Ge–Te–Ge 101 to 135°).", "No lower state came from starting with parallel spins.", "It has no gap, as the valence and conduction bands overlap, by at least 0.45 eV.", "With spin–orbit coupling it has no gap, as the valence and conduction bands overlap by at least 0.33 eV. Without it there is none, as they overlap by at least 0.45 eV. The two overlaps come from different k-points, so a change in them needn't all be the coupling's."], "on_the_method": {"known_error": "On compounds with a large volume per atom in our tests, it missed measured formation enthalpies by 0.06 eV per atom and volumes by 1.7% on average. Its competing phases and elements may have used any of our builds. Put on one zero, their energies agreed within 0.13 meV per atom in nine of ten, but about one magnetic run in fifty ended in another state."}}, "run_times": {"relaxation_and_ground_state": ["The learned potential PET-MAD, first guess at the structure, which DFT may not use (8 atoms): 17 s on 4 vCPUs (AMD EPYC).", "r²SCAN+rVV10 single point, 2 runs (8 atoms): 14 s (192 k-points, light settings) and 18 s (36 k-points, spin-polarised) on 4 vCPUs (AMD EPYC).", "r²SCAN+rVV10 single point, 3 runs (8 atoms): from 10 s (192 k-points, spin-polarised, light settings) to 13 s (432 k-points) on 16 vCPUs (AMD EPYC), summing to 36 s.", "r²SCAN+rVV10 relaxation (8 atoms, 72 k-points, 6 steps): 27 s on 4 vCPUs (AMD EPYC).", "r²SCAN+rVV10 relaxation (8 atoms, 192 k-points, 7 steps): 22 s on 16 vCPUs (AMD EPYC).", "r²SCAN+rVV10 single point with band energies, 4 runs (8 atoms, 6×6×6 k-mesh): from 11 s (bands at 40 k-points) to 31 s (bands at 550 k-points) on 16 vCPUs (AMD EPYC), summing to 74 s.", "r²SCAN+rVV10 single point with density of states (8 atoms, 105 k-points, 840-point k-mesh for the density of states): 18 s on 16 vCPUs (AMD EPYC).", "r²SCAN+rVV10+SOC single point with density of states (8 atoms, 105 k-points, 840-point k-mesh for the density of states): 42 s on 16 vCPUs (AMD EPYC).", "r²SCAN+rVV10+SOC single point with band energies (8 atoms, 105 k-points, bands at 12 k-points): 16 s on 16 vCPUs (AMD EPYC).", "Together these used 61 vCPU-minutes."]}}